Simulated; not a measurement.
{"formula": "La2Au5Al8Si2", "space_group": "Cmmm", "property": "Mössbauer parameters", "of": {"nucleus": "197Au"}, "method": {"name": "r²SCAN", "program": "dft", "known_error": "Those of linear gold(I) were 11 to 38% too small, and those of square-planar gold(III) up to 1.9 mm/s off, most of all where the measured one is near zero."}, "notes": ["Spin–orbit coupling is left out, which can move the gradients at and beside Au. In our tests it moved some heavy elements' by next to nothing, and Bi's in Bi₂Se₃ by over half.", "The line was fitted to shifts from −1.47 to +2.45 mm/s, so one outside that range may be further off."], "caution": "Some of these results are doubtful; see the notes after them.", "structure": {"cell": {"a": 4.279, "b": 35.944, "c": 4.311}, "sites": [["La", "4i", 0, 0.2004, 0], ["Au", "2c", 0.5, 0, 0.5], ["Au", "4i", 0, 0.0824, 0], ["Au", "4j", 0, 0.3357, 0.5], ["Al", "4i", 0, 0.3763, 0], ["Al", "4i", 0, 0.4587, 0], ["Al", "4j", 0, 0.0418, 0.5], ["Al", "4j", 0, 0.1236, 0.5], ["Si", "4j", 0, 0.2665, 0.5]], "relaxed_in": "r²SCAN", "starting_structure": "a guess, made by putting other elements into another crystal's structure, and relaxing or resizing it with learned potentials"}, "values": {"sites": {"Au1": {"isomer_shift_mm_per_s": null, "quadrupole_splitting_mm_per_s": -0.77, "Vzz_1e21_V_per_m2": -7.21, "asymmetry": 0.19, "Vzz_axis": "along b"}, "Au2": {"isomer_shift_mm_per_s": null, "quadrupole_splitting_mm_per_s": 0.83, "Vzz_1e21_V_per_m2": 7.84, "asymmetry": 0.09, "Vzz_axis": "along b"}, "Au3": {"isomer_shift_mm_per_s": null, "quadrupole_splitting_mm_per_s": -0.63, "Vzz_1e21_V_per_m2": -5.8, "asymmetry": 0.39, "Vzz_axis": "along b (towards a neighbouring Si)"}}}, "ground_state": {"method": "r²SCAN", "program": "dft", "energy_above_hull_meV_per_atom": 1, "magnetic_order": "none"}, "notes_on_the_results": {"notes": ["The parameters are for atoms at rest. Velocities are for the γ ray of 77.3 keV. The splitting has the sign of eQVzz, for the ground level's tabulated quadrupole moment Q of +547 mb (Stone, IAEA, INDC(NDS)-0833, 2021). A site's number counts its element's sites in the structure's order.", "At Au1 the isomer shift comes out as +5.51 mm/s.", "At Au1, a coarser mesh of k-points changes the quadrupole splitting by 0.18 mm/s.", "At Au2 the isomer shift comes out as +5.62 mm/s.", "At Au3 the isomer shift comes out as +5.00 mm/s.", "At Au3, a coarser mesh of k-points changes the quadrupole splitting by 0.04 mm/s.", "By Löwdin's projections in the DFT code, Au1's d orbitals hold 9.49 electrons, and dxy + dx²−y² − (dxz + dyz)/2 − dz² is 0.00, with z along the axis of Vzz; Au2's d orbitals hold 9.50 electrons, and dxy + dx²−y² − (dxz + dyz)/2 − dz² is −0.02, with z along the axis of Vzz; Au3's d orbitals hold 9.52 electrons, and dxy + dx²−y² − (dxz + dyz)/2 − dz² is +0.02, with z along the axis of Vzz. These counts move charge from anions to cations, so they compare only between sites with like neighbours, and to about 0.03 electron. A positive imbalance makes Vzz more positive, but uneven p orbitals, which aren't counted, often outweigh it.", "The isomer shift is against a source in Pt, from the density at the nucleus by a straight line that is fitted to the measured shifts of 12 sites. It misses those by nearly a fifth of their range, so the shift isn't given as a value."]}, "run_times": {"this_property": ["r²SCAN single point with electric field gradients (17 atoms, 675 k-points): 3.5 min on 4 vCPUs (Intel Xeon).", "r²SCAN single point with electric field gradients on a coarser k-mesh as a check (17 atoms, 480 k-points): 62 s on 4 vCPUs (Intel Xeon).", "r²SCAN single point (17 atoms, 480 k-points): 24 s on 16 vCPUs (AMD EPYC).", "Together these used 24 vCPU-minutes."]}}